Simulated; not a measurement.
{"formula": "La2Rh3ZnP4", "space_group": "P-4m2", "property": "relaxed structure and formation energy", "method": {"name": "r²SCAN", "program": "dft", "known_error": "On compounds other than oxides and halides in our tests, it missed measured formation enthalpies by 0.06 eV per atom and volumes by 1.6% on average. Its competing phases and elements may have used any of our builds. Put on one zero, their energies agreed within 0.13 meV per atom in nine of ten, but about one magnetic run in fifty ended in another state."}, "notes": ["A learned potential took the relaxation's first steps, and DFT finished it. No distortion of lower symmetry was looked for, except any that an order of spins or orbitals brings, so the crystal may be unstable against one.", "The hull is built from a list of measured and predicted phases of these elements, in the same method. Most of those were relaxed by a learned potential and then loosely by DFT, which in a few left the potential's cell as it was.", "In our tests the cohesive energies of 22 transition metals missed by 0.4 eV per atom on average, and a compound carries its elements' errors in proportion.", "The states at the Fermi level are averaged over about 0.1 eV.", "A label such as Rh1 counts that element's sites, in the structure's order.", "Our list of phases has no other structure of this formula, so none was compared."], "values": {"formation_energy_eV_per_atom": -1.125, "energy_above_hull_meV_per_atom": 42, "cohesive_energy_eV_per_atom": 5.04, "band_gap_eV": 0.0, "states_at_fermi_level_per_eV_per_atom": 0.31, "unenhanced_sommerfeld_coefficient_mJ_per_K2_per_mol_of_atoms": 0.74, "density_g_per_cm3": 7.46, "volume_Å3_per_atom": 17.26, "magnetic_order": "none", "dimensions_of_bonding": 3, "is_polar": false, "nearest_neighbours_Å": {"Rh–P": 2.36, "Zn–P": 2.51, "La–P": 3.15}, "neighbours": {"La": "8 P (4 at 3.15 and 4 at 3.20 Å), 7 Rh (4 at 3.25, 2 at 3.28 and 1 at 3.38 Å) and 2 Zn at 3.28 Å [1 more P at 3.86 Å]", "Rh1": "4 P at 2.51 Å, 4 Zn at 2.99 Å and 4 La at 3.28 Å [RhP₄ tetrahedron, angles 107 to 115°]", "Rh2": "5 P (4 at 2.36 and 1 at 2.44 Å) and 5 La (4 at 3.25 and 1 at 3.38 Å) [distorted RhP₅ square pyramid]", "Zn": "4 P at 2.51 Å, 4 Rh at 2.99 Å and 4 La at 3.28 Å [ZnP₄ tetrahedron, angles 107 to 115°]", "P1 and P2": "4 Rh at 2.36 Å and 4 La at 3.15 Å", "P3": "3 Rh (1 at 2.44 and 2 at 2.51 Å), 2 Zn at 2.51 Å and 4 La at 3.20 Å"}, "shortest_distances_of_other_pairs_Å": {"Rh–Rh": 3.65}, "lowest_mixture_of_other_formulas": [{"formula": "La4Rh8P9", "space_group": "Cmcm", "share_of_atoms": 0.636, "formation_energy_eV_per_atom": -1.217, "structure_is_from": "the Materials Project"}, {"formula": "LaP", "space_group": "Fm-3m", "share_of_atoms": 0.158, "formation_energy_eV_per_atom": -1.823, "structure_is_from": "the Materials Project"}, {"formula": "RhZn3", "space_group": "I4/mmm", "share_of_atoms": 0.133, "formation_energy_eV_per_atom": -0.386, "structure_is_from": "Alexandria"}, {"formula": "RhP2", "space_group": "P2_1/c", "share_of_atoms": 0.073, "formation_energy_eV_per_atom": -0.741, "structure_is_from": "the Materials Project"}], "energy_above_that_mixture_meV_per_atom": 42}, "structure": {"cell": {"a": 4.222, "c": 9.682}, "sites": [["La", "2g", 0, 0.5, 0.2586], ["Rh", "1a", 0, 0, 0], ["Rh", "2g", 0, 0.5, 0.6081], ["Zn", "1b", 0.5, 0.5, 0], ["P", "1c", 0.5, 0.5, 0.5], ["P", "1d", 0, 0, 0.5], ["P", "2g", 0, 0.5, 0.8603]], "relaxed_in": "r²SCAN", "before_relaxation": {"source": "a calculated one from the Alexandria database", "space_group": "P-4m2", "cell": {"a": 4.244, "c": 9.677}, "sites": [["La", "2g", 0, 0.5, 0.2598], ["Rh", "1a", 0, 0, 0], ["Rh", "2g", 0, 0.5, 0.6092], ["Zn", "1b", 0.5, 0.5, 0], ["P", "1c", 0.5, 0.5, 0.5], ["P", "1d", 0, 0, 0.5], ["P", "2g", 0, 0.5, 0.86]]}}, "notes_on_the_results": {"notes": ["Through its 8 P, La shares faces with 4 La and 5 Rh, edges with 4 La, 2 Rh and 2 Zn, and corners with 4 La, 8 Rh and 4 Zn. Through its 4 P, Rh1 shares edges with 4 La and 4 Zn, and corners with 8 La and 8 Rh (Rh–P–Rh 115 to 123°). Through its 5 P, Rh2 shares faces with 5 La, edges with 4 Rh, and corners with 4 La, 6 Rh (Rh–P–Rh 123 to 127°) and 2 Zn. Through its 4 P, Zn shares edges with 4 La and 4 Rh, and corners with 8 La, 4 Rh and 4 Zn (Zn–P–Zn 115°).", "The formation energy is relative to double hcp La, fcc Rh, hcp Zn and black P (measured enthalpies usually start from red P or else from white P, which lies higher).", "No lower state came from starting with parallel or opposed spins."]}, "run_times": {"relaxation_and_ground_state": ["The learned potential PET-MAD, first guess at the structure, which DFT may not use (10 atoms): 10 s on 4 vCPUs (AMD EPYC).", "r²SCAN single point, 10 runs: from 12 s (10 atoms, 196 k-points, light settings) to 47 s (20 atoms, 98 k-points, spin-polarised, light settings) on 4 vCPUs (AMD EPYC), summing to 3.8 min.", "r²SCAN single point (20 atoms, 128 k-points, spin-polarised, light settings): 17 s on 16 vCPUs (AMD EPYC).", "r²SCAN relaxation (10 atoms, 256 k-points, 5 steps): 9 s on 16 vCPUs (AMD EPYC).", "r²SCAN single point with band energies (10 atoms, 256 k-points, bands at 144 k-points): 14 s on 16 vCPUs (AMD EPYC).", "Together these used 27 vCPU-minutes."]}}